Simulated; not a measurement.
{"formula": "La3Ir2", "space_group": "R-3", "property": "pair of antisites", "of": {"defect": "Ir and La on each other's sites", "charge": 0}, "method": {"name": "r²SCAN supercell, relaxed in a fixed cell", "program": "dft", "known_error": "It wasn't checked against measurement; in our tests larger cells changed it by up to 0.52 eV, and may change it by more where the two atoms aren't neighbours or leave their sites."}, "notes": ["Two nearby atoms of unlike elements, from among Ir and La, were exchanged in a supercell of 60 atoms that repeats every 11.8 Å, and all atoms were relaxed in the fixed cell.", "An element's sites are numbered in the order in which the structure lists them.", "The values leave out spin–orbit coupling."], "caution": "Some of these results are doubtful; see the notes after them.", "values": {"energy_to_exchange_two_nearby_atoms_eV": 2.34}, "structure": {"cell": {"a": 8.914, "c": 17.447}, "sites": [["La", "3a", 0, 0, 0], ["La", "6c", 0, 0, 0.1977], ["La", "18f", 0.0127, 0.2661, 0.5931], ["Ir", "18f", 0.0168, 0.6162, 0.5717]], "relaxed_in": "r²SCAN", "starting_structure": "a calculated one from the Materials Project"}, "ground_state": {"method": "r²SCAN", "program": "dft", "energy_above_hull_meV_per_atom": 10, "magnetic_order": "none"}, "notes_on_the_results": {"notes": ["Those differ slightly, which adds to the error of any difference between the runs, and can by itself fail a check.", "The cheapest pair that stays exchanged is Ir–La1 (3.10 Å), whose exchange takes 2.34 eV.", "The mean distance to the atoms that were nearest to each site goes from 3.07 to 3.45 Å with La on Ir's site (2 Ir and 6 La, which end at 2.55 to 4.46 Å) and from 3.19 to 3.15 Å with Ir on La1's site (3 La and 5 Ir, which end at 2.55 to 3.89 Å). Those atoms are each site's nearest before the swap, and needn't be so afterwards. The distances that shorten by 0.4 Å or more, to under 3.6 Å, are 1 Ir–La from 3.10 to 2.55 Å, 1 Ir–La from 3.52 to 2.85 Å, 1 La–La from 3.99 to 3.44 Å, 1 Ir–La from 4.23 to 2.92 Å, 1 Ir–La from 3.45 to 3.00 Å and 1 Ir–La from 4.23 to 3.24 Å. In all, 1 Ir and 2 La move by 0.7 to 1.4 Å.", "The swap is set against the supercell relaxed without it, which lies 0.02 eV under the undistorted crystal. One La lies 7.7 Å away, about as far as the supercell reaches, yet its bond to one Ir, which is 5.0 Å from the defect, goes from 3.10 to 2.97 Å. So the distortion may be that of the defect and its copies together, and a lone one's may differ. A learned potential (PET-OMat) gave DFT its first guesses, and found no other low minimum by pushing the atoms around this pair, leaving aside any in which it goes back. Also relaxed: Ir–La3 (5.82 Å) from a pushed guess, 1.17 eV higher; Ir–La3 (5.22 Å) from a pushed guess, 1.76 eV higher; Ir–La3 (5.52 Å), 2.29 eV higher; Ir–La3 (5.22 Å) from its first guess, 2.78 eV higher; Ir–La3 (5.73 Å), 2.80 eV higher. Part of that comparison is only on the relaxation's coarser k-points. Ir–La3 (3.01 Å), Ir–La3 (3.12 Å), Ir–La3 (2.92 Å), Ir–La2 (2.96 Å), Ir–La2 (3.18 Å), Ir–La3 (3.28 Å) and Ir–La2 (5.74 Å) don't count, since on relaxing one of the two atoms goes back to its own site, or to another site of its element, or a like atom takes the site that it left. But the exchange of Ir–La3 (3.01 Å) then leaves another defect, with an atom of Ir 3.7 Å from the nearest Ir site. That takes only about 0.8 eV, on the relaxation's k-points and with no further check, so the crystal may disorder more easily than its swap suggests. Ir–La3 (5.82 Å), which is much dearer, fails a check, so its own energy is unsure. Of the 28 atoms over 5.0 Å away, it moves 1 by more than the 0.5 Å that is allowed. The largest such move is La's 0.55 Å, so the supercell may be too small for it, or the crystal unstable. Further pairs were relaxed only with that potential, which can't rule out Ir–La2 (5.33 Å), Ir–La3 (5.48 Å), Ir–La3 (5.55 Å) and 4 more."]}, "run_times": {"this_property": ["The learned potential PET-OMat, relaxations of a supercell with an antisite pair, 2 runs (60 atoms): 56 s (7 defect positions) and 80 s (12 defect positions) on 16 vCPUs (AMD EPYC).", "r²SCAN relaxation in a fixed cell, 21 runs (60 atoms, 3×3×3 k-mesh): from 6.5 min (spin-polarised, 4 steps) to 77 min (spin-polarised, 8 steps) on 16 vCPUs, summing to 7.6 h.", "r²SCAN single point, 37 runs (60 atoms): from 4.2 min (100 k-points) to 59 min (3×3×3 k-mesh, spin-polarised) on 16 vCPUs, summing to 15 h.", "r²SCAN single point, 2 runs (15 atoms): 29 s (108 k-points) and 89 s (400 k-points) on 4 vCPUs (Intel Xeon).", "r²SCAN single point (60 atoms, 100 k-points, spin-polarised): 45 min on 32 vCPUs (Intel Xeon).", "r²SCAN relaxation in a fixed cell, 7 runs (60 atoms, 3×3×3 k-mesh, spin-polarised): from 43 min to 4.1 h (both of those: 4 steps) on 16 vCPUs, summing to 15 h.", "r²SCAN relaxation in a fixed cell (60 atoms, 3×3×3 k-mesh, spin-polarised, 3 steps): 3.4 h on 32 vCPUs (Intel Xeon).", "r²SCAN relaxation in a fixed cell, with its SCF unconverged, 2 runs (60 atoms, 3×3×3 k-mesh, spin-polarised, 1 step): 2.1 to 2.4 h each on 16 vCPUs (Intel Xeon).", "r²SCAN relaxation in a fixed cell, out of memory (60 atoms, 3×3×3 k-mesh, spin-polarised): 5 s on 32 vCPUs (Intel Xeon).", "Together these used 813 vCPU-hours.", "Its runs, timed or not, include those on the perfect crystal."]}}